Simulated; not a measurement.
{"formula": "KNaCuBr4", "space_group": "P2_1/m", "property": "magnetic ordering temperature, exchange couplings and magnons", "method": {"name": "r²SCAN+U+rVV10 (U = 3 eV on Cu) fit to collinear orders' energies, with a classical Monte Carlo", "program": "The DFT code and UppASD 6.0.2", "known_error": "Our tests had too few crystals with such spins to give its error."}, "notes": ["The couplings are from the energies of collinear orders, with the relaxed crystal held. 17 runs were made, in cells of up to 28 atoms. The k-meshes have 24 to 48 points.", "Without a U, this fit gave KCuF₃ five times its measured temperature, so with spins on Cu its temperatures may be far too high.", "The Curie–Weiss temperature is much rougher than an ordering temperature, and can have the wrong sign where couplings compete.", "A coupling's neighbours are the number of such pairs that an atom of its first site has, on average.", "With the same couplings, quantum spins S would have mean-field and Curie–Weiss temperatures (S + 1)/S times as large as these classical ones.", "With a U the couplings and magnons may still be too strong. Classical spins order too low, which can hide that in the temperature.", "The remaining notes are on the crystal's structure and ground state.", "In our tests on five chlorides and bromides, the gap in r²SCAN with a U was up to 1.5 eV too narrow.", "r²SCAN+U+rVV10 can choose the wrong magnetic order, or give one to a crystal that really has none."], "caution": "Some of these results are doubtful; see the notes after them.", "structure": {"cell": {"a": 7.084, "b": 6.737, "c": 8.74, "beta": 107.13}, "sites": [["K", "2e", 0.2426, 0.25, 0.4386], ["Na", "2e", 0.2437, 0.25, 0.933], ["Cu", "2e", 0.7222, 0.25, 0.8208], ["Br", "2e", 0.9122, 0.25, 0.6297], ["Br", "2e", 0.9363, 0.25, 0.0898], ["Br", "4f", 0.486, 0.5053, 0.7684]], "relaxed_in": "r²SCAN+U+rVV10 (U = 3 eV on Cu)", "starting_structure": "a calculated one from the Alexandria database"}, "values": {"neel_temperature_K": null, "mean_field_temperature_K": 197, "curie_weiss_temperature_K": -190, "model_keeps_the_order": true, "magnon_bandwidth_meV": 103, "fastest_magnon_speed_km_per_s": 96, "mean_spins_with_what_they_induce_μB": {"Cu": 1.0}, "chief_couplings": [{"pair": "Cu–Cu", "distance_Å": 5.42, "neighbours": 2, "spins": "half opposed", "J_meV": 0.27}, {"pair": "Cu–Cu", "distance_Å": 6.07, "neighbours": 2, "spins": "half opposed", "J_meV": 0.36}, {"pair": "Cu–Cu", "distance_Å": 6.5, "neighbours": 2, "spins": "half opposed", "J_meV": 0.1}, {"pair": "Cu–Cu", "distance_Å": 6.74, "neighbours": 2, "spins": "opposed", "J_meV": -25.4}, {"pair": "Cu–Cu", "distance_Å": 7.08, "neighbours": 2, "spins": "parallel", "J_meV": 0.04}, {"pair": "Cu–Cu", "distance_Å": 8.44, "neighbours": 2, "spins": "half opposed", "J_meV": 0.04}]}, "ground_state": {"method": "r²SCAN+U+rVV10", "program": "dft", "energy_above_hull_meV_per_atom": 58, "magnetic_order": "antiferromagnetic"}, "notes_on_the_results": {"notes": ["They are fitted to E = −Σ J e·e over pairs of unit vectors, so a positive J favours parallel spins. There are 7 couplings, out to 8.7 Å, which take in those of longer bonds. Of the couplings, 1 is too small to tell from none, and taken as none. The fit misses the energies by 0.04 meV per spin, where those energies span 52 meV per spin.", "All of one atom's couplings add up to: Cu +50.9 meV. In such a sum each counts as positive where it favours this order. In the model, parallel spins lie 50 meV per spin above this order, with the structure held.", "In the model this order is stable against every small turn, so no spiral, canting or other order lies lower.", "In a classical Monte Carlo (UppASD) it orders at 9.3 K, against 197 K in mean field. Its couplings of over a twentieth of the strongest join the spins only into chains. The Monte Carlo's figure then rests on what little holds the order together, and on the shape of the sample that was simulated, so it isn't given as a value. Whether and where the real crystal orders would also depend on quantum fluctuations and on the anisotropy, which is left out.", "The magnons are from linear spin-wave theory without anisotropy. The long waves' speed in the slowest direction couldn't be settled."]}, "run_times": {"this_property": ["r²SCAN+U+rVV10 single point, 17 runs (spin-polarised): from 9 s (14 atoms, 48 k-points) to 17 s (28 atoms, 30 k-points) on 16 vCPUs (AMD EPYC), summing to 3.4 min.", "UppASD, classical Heisenberg Monte Carlo temperature scan with the model's ground state and spin waves (4 spins and 24 couplings per cell, supercells of some thousands of spins): 20 s on 16 vCPUs (AMD EPYC).", "Together these used 60 vCPU-minutes."]}}